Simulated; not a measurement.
{"formula": "Ba2Sr(AsO4)2", "space_group": "R-3m", "property": "elastic stiffness", "method": {"name": "r²SCAN, from the stresses under strains of about 1% with the atoms relaxed, at 0 K", "program": "dft", "known_error": "In our tests of r²SCAN on semiconductors and insulators without moments, the bulk modulus was typically 6% from the measured one (167 crystals), and the shear modulus 4%, mostly too high (57)."}, "notes": ["The constants are the independent ones, in Voigt's notation, with x along a and y in the plane of a and b.", "The first three moduli are a polycrystal's, as Hill's means of Reuss's and Voigt's bounds, and they give the sound speeds and the Debye temperature. The hydrostatic bulk modulus is a single crystal's, in the limit of zero pressure. The minimum conductivity is Cahill's estimate of what vibrations alone would carry in the same solid fully disordered, at high temperature, and isn't the crystal's.", "An elastically stable crystal can still have unstable vibrations.", "The remaining notes are on the crystal's structure and ground state.", "The gap in r²SCAN is typically 20 to 30% too narrow, by our tests."], "values": {"bulk_modulus_GPa": 81.0, "shear_modulus_GPa": 37.4, "young_modulus_GPa": 97.3, "poisson_ratio": 0.3, "elastically_stable": true, "elastic_constants_GPa": {"C11": 122, "C12": 54.4, "C13": 53.2, "C33": 171, "C44": 36.3, "C14": -4.5}, "density_g_per_cm3": 5.35, "hydrostatic_bulk_modulus_GPa": 80.2, "bulk_modulus_bounds_GPa": [80.2, 81.8], "shear_modulus_bounds_GPa": [36.7, 38.2], "universal_anisotropy_index": 0.23, "bulk_over_shear_modulus": 2.16, "young_moduli_along_x_y_z_GPa": [90.7, 90.7, 139], "linear_compressibilities_along_x_y_z_per_TPa": [4.81, 4.81, 2.85], "longitudinal_sound_speed_km_per_s": 4.95, "transverse_sound_speed_km_per_s": 2.65, "mean_sound_speed_km_per_s": 2.96, "debye_temperature_K": 355, "minimum_lattice_thermal_conductivity_W_per_m_K": 0.92}, "structure": {"cell": {"a": 5.726, "c": 21.01}, "sites": [["Ba", "6c", 0, 0, 0.2045], ["Sr", "3a", 0, 0, 0], ["As", "6c", 0, 0, 0.4037], ["O", "6c", 0, 0, 0.324], ["O", "18h", 0.1615, 0.8385, 0.5695]], "relaxed_in": "r²SCAN", "starting_structure": "a calculated one, made by putting other elements into a structure from the Materials Project or the Crystallography Open Database and relaxing it with the learned potential PET-OMat"}, "ground_state": {"method": "r²SCAN", "program": "dft", "energy_above_hull_meV_per_atom": 9, "magnetic_order": "none"}, "run_times": {"this_property": ["r²SCAN relaxation in a fixed cell for the elastic constants, 4 runs (13 atoms, 108 k-points): from 12 s (5 steps) to 13 s (6 steps) on 16 vCPUs (AMD EPYC), summing to 51 s.", "r²SCAN relaxation in a fixed cell for the elastic constants (13 atoms, 108 k-points, 4 steps): 17 s on 4 vCPUs (AMD EPYC).", "Together these used 15 vCPU-minutes."]}}